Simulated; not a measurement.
{"property": "binding energies and charge levels of a defect pair", "host": "α-quartz SiO₂", "formula": "SiO2", "space_group": "P3_221", "defect": "As on a site of Si next to Ga on a site of Si", "symbol": "As_Si–Ga_Si", "method": "The defects' values and the gaps are calculated by DFT, and not measured. The main ones are the hybrid HSE06's, with PBE0's and r²SCAN's beside them where those were obtained. The program is the DFT code, a plane-wave PAW code, at 420 eV, with one mean-value k-point in each supercell. In every functional the cell is held at r²SCAN's lattice, and the host's sites and the distances between them are r²SCAN's. At each charge r²SCAN relaxed many starts in the small cell (sites, bonds made or broken, spins and random moves), and the best of those in the main cell. HSE06 then relaxed the best few at the charges that might be stable, with further starts where a carrier might settle on one atom. PBE0, whose gap is wider, relaxed HSE06's lowest states again. Charged cells have Kumagai and Oba's correction (Phys. Rev. B 89, 195205), by our own code, with the static permittivity. Band edges are the perfect crystal's in the same functional, a hybrid's from a coarse mesh plus r²SCAN's change to a fine one, and they aren't shifted to the measured gap. As a check of the size, r²SCAN's lowest structures were relaxed again in the large cell. There is no spin–orbit coupling, dispersion term or vibrational energy. Each run's spin is collinear and fixed. Open shells with no net spin were tried only on dangling bonds in a covalent crystal, or where some moments had turned over by themselves. Holes on separate anions were mostly tried only with parallel spins, so their net spin is undecided.", "known_error": "Against 60 measured levels of pairs, most of them in Si and none a deep one in an oxide, this method's HSE06 missed by 0.09 eV on average and by at most 0.42, so close levels or spins may be in the wrong order, and 14 of the 60 came out metastable or at or beyond a band's edge. Against 18 measured binding energies HSE06 missed by 0.21 eV on average and by at most 0.74, nearly always binding too strongly. Other functionals' values weren't checked against measurements. Levels in wide-gap oxides and nitrides are probably less sure, since they move with the share of exact exchange. The large cell moved about 95% of r²SCAN's levels and bindings by 0.09 eV or less, though it tends to move a layered host's further. Searching 61 defects again, with three times the random moves, found a lower state in HSE06 for 5 of them, by 0.2 to 0.5 eV, and at 7 of 183 stable charges.", "definitions": "The two parts are nearest neighbours of their kinds of site, and an interstitial lies beside its partner or on an atom beside it. A binding energy is the separate parts' energy less the pair's, so it's positive where they attract. At a fixed charge the parts share it in the cheapest way that their counted states allow, which may leave a hole (h⁺) or an electron (e⁻) to the crystal. At a given Fermi level each has its own stable charge, and electrons come and go at that level. A neutral defect is the lowest of its neutral state and its charged ones with their carriers given to the crystal, at the band's edge or self-trapped. Each charge has the lowest sites, shape and spin that were found for it, so a level may join states on unlike sites. Levels are thermodynamic. Stable charges, structures and unlabelled values are HSE06's. A level at or just beyond an edge is of a localised state, and may lie inside the real gap, above all where HSE06's is too narrow. Another functional's values are for the same charges, from its own valence band, and may lie outside its own gap. They're left out where no such state was obtained in it, or its lowest isn't counted. A state isn't counted if a carrier has over 30% of its weight spread on the far half of the atoms, so shallow, hydrogen-like levels are missing, and such a donor or acceptor shows as charged across the gap. Nor is one in which the host breaks down at an extreme charge, by joining its anions with more holes than the parts bring or by further atoms leaving their sites, though most that have a milder charge's shape do count, as do most pairs with v_O at +2. Such states weren't searched in full. A state's energy is its cell's less the perfect cell's, with its electrons exchanged at the valence band's top and no reservoir for its atoms. Its nearest atoms are in Å from its middle. An atom's moment is the spin in its share of the cell, which can be a neighbour's dangling bond's. A small v is a vacancy.", "notes_with_values_in_HSE06_unless_they_name_another_method": [], "band_gap_eV": {"HSE06": 7.78, "PBE0": 8.55, "r2SCAN": 6.6}, "binding_energies": {"at_fixed_charge": [{"reaction": "As_Si(+1) + Ga_Si(0) → As_Si–Ga_Si(+1)", "binding_eV": {"HSE06": 0.48, "PBE0": 0.48, "r2SCAN": 0.54, "r2SCAN_in_the_large_cell": 0.54}}, {"reaction": "As_Si(+1) + Ga_Si(-1) → As_Si–Ga_Si(0)", "binding_eV": {"HSE06": 1.38, "PBE0": 1.38, "r2SCAN": 1.37, "r2SCAN_in_the_large_cell": 1.36}}, {"reaction": "As_Si(-1) + Ga_Si(-1) → As_Si–Ga_Si(-2)", "binding_eV": {"HSE06": -0.84, "PBE0": -0.84, "r2SCAN": -0.82, "r2SCAN_in_the_large_cell": -0.78}}], "by_fermi_level_in_HSE06": [{"fermi_level": "the valence band's top", "reaction": "As_Si(+1) + Ga_Si(+1) + e⁻ → As_Si–Ga_Si(+1)", "binding_eV": {"HSE06": 0.33}}, {"fermi_level": "mid-gap", "reaction": "As_Si(+1) + Ga_Si(-1) → As_Si–Ga_Si(0)", "binding_eV": {"HSE06": 1.38}}, {"fermi_level": "the conduction band's bottom", "reaction": "As_Si(-1) + Ga_Si(-1) → As_Si–Ga_Si(-2)", "binding_eV": {"HSE06": -0.84}}], "between_neutral_defects_in_HSE06": {"binding_eV": {"HSE06": 4.44}, "with_their_carriers_in_the_crystal": []}}, "stable_charges_in_HSE06": [1, 0, -2], "charge_transition_levels": [{"transition": "(+1/0)", "above_valence_band_eV": {"HSE06": 0.49, "PBE0": 0.88, "r2SCAN": -0.04, "r2SCAN_in_the_large_cell": -0.01}, "below_conduction_band_in_HSE06_eV": 7.3}, {"transition": "(0/-2)", "above_valence_band_eV": {"HSE06": 5.5, "PBE0": 5.89, "r2SCAN": 4.56, "r2SCAN_in_the_large_cell": 4.54}, "below_conduction_band_in_HSE06_eV": 2.28}], "levels_of_metastable_charges_between": [{"transition": "(0/-1)", "above_valence_band_eV": {"HSE06": 5.61, "r2SCAN": 4.59}, "below_conduction_band_in_HSE06_eV": 2.18}, {"transition": "(-1/-2)", "above_valence_band_eV": {"HSE06": 5.39, "r2SCAN": 4.53}, "below_conduction_band_in_HSE06_eV": 2.39}], "parts_alone": {"As_Si": {"stable_charges_in_HSE06": [1, -1], "charge_transition_levels": [{"transition": "(+1/-1)", "above_valence_band_eV": {"HSE06": 4.39, "PBE0": 4.78, "r2SCAN": 3.46, "r2SCAN_in_the_large_cell": 3.47}, "below_conduction_band_in_HSE06_eV": 3.39}], "levels_of_metastable_charges_between": [{"transition": "(+1/0)", "above_valence_band_eV": {"HSE06": 4.45, "PBE0": 4.84, "r2SCAN": 3.43, "r2SCAN_in_the_large_cell": 3.41}, "below_conduction_band_in_HSE06_eV": 3.34}, {"transition": "(0/-1)", "above_valence_band_eV": {"HSE06": 4.33, "PBE0": 4.72, "r2SCAN": 3.5, "r2SCAN_in_the_large_cell": 3.53}, "below_conduction_band_in_HSE06_eV": 3.45}]}, "Ga_Si": {"stable_charges_in_HSE06": [1, 0, -1], "charge_transition_levels": [{"transition": "(+1/0)", "above_valence_band_eV": {"HSE06": 0.15, "PBE0": 0.53, "r2SCAN": -0.18, "r2SCAN_in_the_large_cell": -0.16}, "below_conduction_band_in_HSE06_eV": 7.63}, {"transition": "(0/-1)", "above_valence_band_eV": {"HSE06": 1.38, "PBE0": 1.77, "r2SCAN": 0.79, "r2SCAN_in_the_large_cell": 0.81}, "below_conduction_band_in_HSE06_eV": 6.4}]}}, "states": [{"method": "HSE06", "charge": 2, "stable_for_fermi_levels_eV": null, "net_spin_μB": 2, "structure": "One Ga lies on a 4-fold site of Si, with 4 O at 1.74 to 1.90 Å. One As lies on a 4-fold site of Si, with 4 O at 1.66 to 1.67 Å. Those two atoms are 3.13 Å apart. Its largest moments, in μB, are 0.76 on O and 0.74 on O.", "energy_eV": {"HSE06": -7358.613}, "of_which_Kumagai_Oba_correction_eV": 1.527}, {"method": "HSE06", "charge": 1, "stable_for_fermi_levels_eV": [0.0, 0.49], "net_spin_μB": 1, "structure": "One Ga lies on a 4-fold site of Si, with 4 O at 1.75 to 1.94 Å. One As lies on a 4-fold site of Si, with 4 O at 1.65 to 1.68 Å. Those two atoms are 3.15 Å apart. Its largest moments, in μB, are 0.85 on O.", "energy_eV": {"HSE06": -7359.186}, "of_which_Kumagai_Oba_correction_eV": 0.443, "nearest_atoms": ["Ga 0.70 -1.07 0.91", "As -0.70 1.07 -0.91", "O 0.26 0.62 0.34", "O -1.67 -0.17 -1.49", "O -1.73 2.28 -0.37", "O 0.21 1.60 -2.21", "O 0.89 -2.12 -0.47", "O -0.19 -1.57 2.33", "O 2.46 -0.63 1.61"]}, {"method": "HSE06", "charge": 0, "stable_for_fermi_levels_eV": [0.49, 5.5], "net_spin_μB": 0, "structure": "One Ga lies on a 4-fold site of Si, with 4 O at 1.78 to 1.89 Å. One As lies on a 4-fold site of Si, with 4 O at 1.63 to 1.68 Å. Those two atoms are 3.21 Å apart.", "energy_eV": {"HSE06": -7358.699}, "of_which_Kumagai_Oba_correction_eV": 0, "nearest_atoms": ["Ga 0.79 -1.06 0.92", "As -0.79 1.06 -0.92", "O 0.17 0.63 0.33", "O -1.78 -0.15 -1.54", "O -1.82 2.28 -0.40", "O 0.12 1.60 -2.23", "O 2.43 -0.68 1.49", "O -0.30 -1.59 2.23", "O 0.71 -2.12 -0.52"]}, {"method": "HSE06", "charge": -1, "stable_for_fermi_levels_eV": null, "net_spin_μB": 1, "structure": "One Ga lies on a 4-fold site of Si, with 4 O at 1.80 to 1.83 Å. One As lies 0.32 Å from a 4-fold site of Si, with 4 O at 1.68 to 1.88 Å. Those two atoms are 3.25 Å apart. Its largest moments, in μB, are 0.38 on As, 0.25 on O and 0.23 on O.", "energy_eV": {"HSE06": -7353.092}, "of_which_Kumagai_Oba_correction_eV": 0.253}, {"method": "HSE06", "charge": -2, "stable_for_fermi_levels_eV": [5.5, 7.78], "net_spin_μB": 0, "structure": "One As lies 0.45 Å from a 4-fold site of Si, with 4 O at 1.73 to 2.01 Å. One Ga lies on a 4-fold site of Si, with 4 O at 1.79 to 1.82 Å. Those two atoms are 3.17 Å apart.", "energy_eV": {"HSE06": -7347.701}, "of_which_Kumagai_Oba_correction_eV": 1.196, "nearest_atoms": ["As 0.64 -1.14 0.90", "Ga -0.64 1.14 -0.90", "O 0.26 0.51 0.51", "O -1.75 -0.08 -1.62", "O 0.44 1.77 -2.21", "O -1.69 2.53 -0.38", "O 2.32 -0.70 1.42", "O 1.32 -1.55 -0.92", "O -0.06 -0.88 2.77"], "next_state_found": {"method": "HSE06", "higher_by_eV": {"HSE06": 0.06}, "net_spin_μB": 0, "structure": "One O lies between the sites, with 1 Si at 1.57 Å and 1 As at 1.95 Å. One O lies between the sites, with 2 Si at 1.60 to 1.61 Å. One As lies 0.42 Å from a 4-fold site of Si, with 4 O at 1.73 to 2.03 Å. One Ga lies on a 4-fold site of Si, with 4 O at 1.80 to 1.83 Å. A 2-fold site of O is empty, 1.53 Å from the O, 1.10 Å from the O and 3.43 Å from the As. A 2-fold site of O is empty, 1.29 Å from the O, 3.43 Å from the O and 1.31 Å from the As. The two empty sites are 2.62 Å apart."}}], "search": {"charges_tried": [-4, -3, -2, -1, 0, 1, 2], "r2SCAN_relaxations_in_the_small_cell": 322, "r2SCAN_relaxations_in_the_main_cell": 42, "HSE06_relaxations": 23}, "host_crystal": {"lattice": "relaxed in r²SCAN", "primitive_cell_Å": ["4.9208 0.0000 0.0000", "-2.4604 4.2615 0.0000", "0.0000 0.0000 5.4165"], "atoms_Å": ["Si 2.3079 0.0000 3.6110", "Si -1.1539 1.9987 1.8055", "Si 1.3064 2.2628 0.0000", "O -1.0889 3.1153 2.9720", "O 0.3069 1.7608 1.1665", "O 0.7820 3.6469 4.7775", "O 3.2424 0.6146 2.4444", "O 1.3715 1.1462 4.2499", "O 2.7673 2.5007 0.6389"], "static_permittivity_in_r2SCAN_xx_yy_zz": [4.4, 4.4, 4.6], "supercells": {"small": {"atoms": 72, "nearest_image_Å": 10.1}, "main": {"atoms": 144, "nearest_image_Å": 13, "matrix": [[-2, 1, 0], [-2, -3, 0], [2, 1, 2]], "k_point": [0.23, -0.23, -0.25]}, "large": {"atoms": 288, "nearest_image_Å": 16.9}}}, "run_times": ["search of many r²SCAN relaxations, four at a time, in the small cell, 10 runs (72 atoms): 583 to 1,236 s each on 16 vCPUs (AMD EPYC).", "r²SCAN relaxation, in the main cell, 43 runs: 29 to 193 s each on 8 vCPUs (AMD EPYC, Intel Xeon).", "HSE06 band edges, in the primitive cell (9 atoms): 14 s on 32 vCPUs (AMD EPYC).", "r²SCAN band edges, in the primitive cell, 2 runs (9 atoms): 5 to 16 s each on 32 vCPUs (AMD EPYC).", "HSE06 relaxation, in the main cell, 24 runs: 5 to 16 s each on one H100.", "r²SCAN relaxation, in the large cell: 27 s on 32 vCPUs (AMD EPYC).", "r²SCAN relaxation, in the large cell, 3 runs: 6 to 9 s each on one H100.", "PBE0 relaxation, in the main cell, 4 runs: 5 to 10 s each on one H100.", "PBE0 band edges, in the primitive cell (9 atoms): 12 s on 32 vCPUs (AMD EPYC)."]}